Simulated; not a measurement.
{"formula": "BaCu6P2", "space_group": "P4/mmm", "property": "plasma frequency and Fermi velocity", "method": {"name": "r²SCAN", "program": "The DFT code and BoltzTraP2 26.3.1", "known_error": "In our tests on 28 metals, its plasma frequencies missed the measured ones by 13% in the median and were mostly too high, most of all in the magnets Fe and FeSn, at 1.7 and 2.6 times the measured."}, "notes": ["BoltzTraP2 interpolated the bands from 147 irreducible k-points. The sums over the Fermi surface are at 300 K, without spin–orbit coupling. The plasma frequency is Drude's, unscreened. All electrons are taken to have one mean free path λ, which isn't calculated. Correlations that make electrons heavier are left out."], "structure": {"cell": {"a": 4.054, "c": 8.765}, "sites": [["Ba", "1a", 0, 0, 0], ["Cu", "1b", 0, 0, 0.5], ["Cu", "1d", 0.5, 0.5, 0.5], ["Cu", "4i", 0, 0.5, 0.3319], ["P", "2h", 0.5, 0.5, 0.2111]], "relaxed_in": "r²SCAN", "starting_structure": "a calculated one, made by putting other elements into a structure from the Materials Project or the Crystallography Open Database and relaxing it with the learned potential PET-OMat"}, "values": {"plasma_frequency_eV": 4.43, "rms_fermi_velocity_1e5_m_per_s": 6.49, "resistivity_times_mean_free_path_1e-16_ohm_m2": 17.9, "lowest_plasma_frequency_eV": 3.65, "highest_plasma_frequency_eV": 4.77, "resistivity_times_mean_free_path_along_best_axis_1e-16_ohm_m2": 15.7, "resistivity_times_mean_free_path_along_worst_axis_1e-16_ohm_m2": 24.6}, "ground_state": {"method": "r²SCAN", "program": "dft", "energy_above_hull_meV_per_atom": 2, "magnetic_order": "none"}, "notes_on_the_results": {"notes": ["The plasma frequency is 4.77 eV in the ab plane and 3.65 along c, with a root mean square of 4.43. On their own k-mesh, these sums have 0.28 states per eV and atom at the Fermi level.", "The resistivity times λ is 15.7 × 10⁻¹⁶ Ω m² in the ab plane and 24.6 along c, with a harmonic mean of 17.9."]}, "run_times": {"this_property": ["r²SCAN single point with band energies, 2 runs (9 atoms, 294 k-points): 19 s (bands at 65 k-points) and 29 s (bands at 147 k-points) on 4 vCPUs (AMD EPYC).", "r²SCAN single point with band energies (9 atoms, 294 k-points, bands at 320 k-points): 15 s on 16 vCPUs (AMD EPYC).", "BoltzTraP2, band interpolation and Boltzmann transport, 2 runs (9 atoms, 6 bands): 8 s (147 irreducible k-points) and 9 s (65 irreducible k-points) on 4 vCPUs (AMD EPYC).", "Together these used 8.3 vCPU-minutes."]}}